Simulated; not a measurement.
{"formula": "Ca3Pd2Ge7", "space_group": "Cmmm", "property": "Bader charges", "method": {"name": "r²SCAN, with Bader's analysis of the density", "program": "our DFT code", "known_error": "In our tests on over 100 crystals, our DFT code's and VASP's mean charges of an element differed by 0.01 e in the median, and by about 0.3 e at most, in perchlorates, where our DFT code's match a calculation with all the electrons."}, "notes": ["Sites are numbered by element in the order of the structure's list, and are given only where an element's atoms differ by 0.05 e or more.", "A Bader charge is not an oxidation state: in a salt it's usually smaller, and in an alloy it also counts how the atoms share the space.", "Our own script averages the atoms' charges, and gives any maximum of the density on a bond between two like atoms of a non-metal or metalloid to those atoms.", "Electrons between the atoms, as in an electride, count as an atom's unless the density has a maximum there."], "values": {"mean_charges_e": {"Ca": 1.39, "Pd": -0.85, "Ge": -0.35}, "charges_of_unlike_sites_e": {"Ca1": 1.32, "Ca2": 1.43, "Ge1": -0.36, "Ge2": -0.66, "Ge3": -0.18, "Ge4": -0.22}, "mean_basin_volumes_Å3": {"Ca": 13.8, "Pd": 22.1, "Ge": 22.6}}, "structure": {"cell": {"a": 4.222, "b": 26.419, "c": 4.366}, "sites": [["Ca", "2a", 0, 0, 0], ["Ca", "4j", 0, 0.3188, 0.5], ["Pd", "4i", 0, 0.1311, 0], ["Ge", "2c", 0.5, 0, 0.5], ["Ge", "4i", 0, 0.2237, 0], ["Ge", "4i", 0, 0.4185, 0], ["Ge", "4j", 0, 0.0822, 0.5]], "relaxed_in": "r²SCAN", "starting_structure": "a calculated one from the Alexandria database"}, "ground_state": {"method": "r²SCAN", "program": "our DFT code", "energy_above_hull_meV_per_atom": 113, "magnetic_order": "none"}, "run_times": {"this_property": ["Our DFT code, r²SCAN single point with Bader charges (12 atoms, 495 k-points): 17 s on 16 vCPUs (AMD EPYC)."]}}